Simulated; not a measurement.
{"step": "(CH3)2NNH2* → N(CH3)2* + NH2*", "covered_by": "CH2CHCHCH2*, 2 in the cell, or 1.8 a nm²", "face": "Mo(110)", "about": "Part of a network of reactions for the thermal atomic layer deposition of Mo on itself. The slab was cut from the crystal at rev-vdW-DF2's lattice (a = 3.149 Å), and is 6.7 Å thick, with its lowest 50% of atoms held. In rev-vdW-DF2's tests of this slab with Cl, CO and an adatom, a finer k-mesh than the energies' moved an energy of adsorption by up to 0.03 eV (1.5%), a wider cell (where the site was the same) by 0.02 eV (0.8%), and more held layers by 0.02 eV (0.9%), where the percentages are of those energies' mean size. ", "method": "Plane-wave PAW DFT in our DFT code. rev-vdW-DF2 made the structures and vibrations, from starts that learned potentials proposed, and r²SCAN+rVV10, optB88-vdW and RPBE are single points on those structures. optB88-vdW is close kin to rev-vdW-DF2, so their agreement shows little. RPBE has no dispersion, so it binds large fragments too weakly, to the slab and to each other. A star marks what is adsorbed. Energies are electronic, with no zero-point energy unless they say so. PET-MAD ran with D3 dispersion. The slab is Mo64, with its lowest 32 atoms held, in a cell of 1.12 nm² by 25 Å, with a dipole correction. Its k-mesh is 2×2 shifted for structures and 3×3 for energies, which are extrapolated from a Gaussian smearing of 0.2 eV. Each energy had a search for lower electronic states. rev-vdW-DF2's also tested for a magnet, and the other methods have spin only where it found one. In a bond or a structure the slab's atoms are marked (s) and the layer's (l), and z is from the slab's highest atom under the layer alone. Atoms count as bonded within 1.22 times the sum of their covalent radii plus 0.1 Å, and hollows of different stacking aren't told apart. Wavenumbers are with the slab held still, so by the reduced mass the stretch of a bond to one of its atoms is too low, by up to about half where that atom is much the lighter. The layer is held still too, so the stretch of a heavy atom's bond to one of its light atoms can be several times too low. The layer's copies are spectators, and whatever the equation names is added to them. Every structure has that same count, which stay whole on the slab but are arranged anew, and its energy is taken against the layer alone, as its own search arranged it, which needn't be the lowest way. What is added can squeeze the spectators into the rest of a small cell, which can cost more than on a wide face at this coverage. Only a metal atom that is added, bare or in a complex, may bond to spectators, and not if one of its ligands is their like. Any other bond to one counts as another species, and so as another step. Whether such a layer would form, or last at a process's temperature, isn't tested here. Each reactant and product is at its lowest found, in a cell of its own with the whole layer.", "the_layer_alone_in_rev-vdW-DF2": {"copies_by_their_bonds": {"C to 2 Mo (×4); H to 1 Mo": 1, "C to 1 Mo; C to 2 Mo (×2); C to 3 Mo; H to 1 Mo (×2)": 1}}, "search": "The learned potential PET-MAD began 18 scans and 40 guesses with the bonds half made, tried tops in 112 further arrangements of the spectators, and refined the lowest. DFT tried 3 of its lowest paths, and a lower one may exist. Moves between sites, of the spectators too, are taken to be faster than the step.", "known_errors": ["Against 15 barriers of small molecules on Ru, Rh, Ir and NiAl, derived from measurements (three are those of functionals that match molecular beams, one of them RPBE), the mean absolute error was 0.41 eV (46% of the mean size) in rev-vdW-DF2, 0.50 (55%) in r²SCAN+rVV10, 0.35 (39%) in optB88-vdW and 0.16 (18%) in RPBE. On average rev-vdW-DF2 put the 7 from the gas 0.56 eV (77%) too low, the 5 splittings on the surface 0.29 eV (31%) too low and the 3 recombinations 0.28 eV (22%) too high. In rev-vdW-DF2, 29 differences between them of over 0.2 eV (0.87 on average) were 58% off, and 86% had the right sign. So rev-vdW-DF2 missed our pass mark (0.2 eV and 25%, with differences under 50% off and 85% right in sign). RPBE met it. Trends between faces are barely tested. No measured case had a halogen, a precursor or a large ligand, or was on Mo or a silicide.", "That check is of clean faces. Among spectators only two values were checked, water's binding among O on Ru and CO's barrier to burning among O on Rh (with 0.44 of a layer, against the measured 0.5), and the mean absolute error was 0.18 eV (20% of the mean size) in rev-vdW-DF2, 0.33 (37%) in r²SCAN+rVV10, 0.18 (21%) in optB88-vdW and 0.27 (30%) in RPBE. These are too few for a pass.", "A lower arrangement may exist. A fragment that is no step's reactant has seldom had such a start.", "Of 161 random states and tops on covered faces, a search twice as long from another seed found one lower by over 0.1 eV for 29 (18%), by 1.12 eV at most, and only a higher one for 25. It found one for 1 of the 2 that had none.", "In 14 random cases with no spin in the narrower cells, VASP's r²SCAN+rVV10 gave the saddles' heights over their two ends within 0.008 eV of this program's on average (1.0% of their mean size), and 0.04 eV at worst."], "outcome": "The top is a saddle that was converged on DFT's forces, with a negative curvature along its mode. DFT relaxations from its two sides gave the structures before and after it. Those could stop at 0.05 eV/Å, so either may be a shelf and no true minimum.", "top_above_the_reactants_eV": {"covered": {"rev-vdW-DF2": 0.18, "r²SCAN+rVV10": 0.29}, "clean": {"rev-vdW-DF2": 0.34, "r²SCAN+rVV10": 0.45, "optB88-vdW": 0.29, "RPBE": 0.32}}, "top_above_the_free_molecule_eV": {"covered": {"rev-vdW-DF2": -1.2, "r²SCAN+rVV10": -1.25, "optB88-vdW": -1.33, "RPBE": 0.05, "range": "1.38 eV, 144% of their mean size (0.13 eV without RPBE)", "signs": "differ, but only by RPBE's"}, "clean": {"rev-vdW-DF2": -1.44, "r²SCAN+rVV10": -1.52, "optB88-vdW": -1.51, "RPBE": -0.29}}, "rise_of_the_top_from_the_clean_face_eV": {"rev-vdW-DF2": 0.24, "r²SCAN+rVV10": 0.27, "optB88-vdW": 0.18, "RPBE": 0.34, "range": "0.16 eV, 62% of their mean size (0.09 eV without RPBE)", "signs": "agree"}, "rates": {"about": "By transition-state theory, at kT/h over the highest in free energy of the top and the two sides, with no tunnelling, diffusion or count of equivalent paths. Where two fragments meet, a constant is per site, and is to be multiplied by both coverages. The adsorbate's atoms vibrate harmonically on a rigid slab, with imaginary modes and those under 50 cm⁻¹ raised to that, which understates the entropy of what is loosely bound. They leave out the layer's own vibrations and the entropy of its arrangements. The products apart have no energy here, so no rise to them is counted.", "°C": [200, 300, 400], "forward": {"rev-vdW-DF2_zero_point_change_to_the_top_eV": -0.1, "rev-vdW-DF2_prefactor_over_the_top_at_300_°C_per_s": "2.3e+13", "log10_rate_constant_per_s": {"rev-vdW-DF2": [12.4, 12.7, 12.8], "r²SCAN+rVV10": [11.2, 11.7, 12.0], "optB88-vdW": [13.0, 13.1, 13.1], "RPBE": [12.7, 12.9, 13.1], "range": [1.8, 1.4, 1.1], "range_without_RPBE": [1.8, 1.4, 1.1]}}, "from_the_gas": {"about": "Of an ideal gas that is trapped at every collision, and then either leaves or takes this step, on 15 sites a nm². It assumes a free way to where the path begins, which may be a ready hole in the layer, so the real chance may be orders of magnitude lower.", "collisions_per_site_and_s_at_10_Pa": [10000.0, 9500.0, 8700.0], "log10_chance_per_collision_if_the_way_in_is_free": {"rev-vdW-DF2": [0.0, 0.0, 0.0], "r²SCAN+rVV10": [0.0, 0.0, 0.0], "optB88-vdW": [0.0, 0.0, 0.0], "RPBE": [-4.9, -4.7, -4.6], "range": [4.9, 4.7, 4.6], "range_without_RPBE": [0.0, 0.0, 0.0]}}}, "in_rev-vdW-DF2": {"apart": {"(CH3)2NNH2*": "N to 1 Mo (×2)", "NH2*": "N to 2 Mo"}, "along_the_path": {"before": {"eV_against_the_top_on_the_structures_mesh": -0.28, "parting_N5–N10_Å": 1.48, "bonded": "N to 1 Mo (×2)"}, "top": {"eV_against_the_top_on_the_structures_mesh": 0.0, "parting_N5–N10_Å": 1.8, "bonded": "N to 1 Mo (×2)"}, "after": {"eV_against_the_top_on_the_structures_mesh": -2.03, "parting_N5–N10_Å": 3.73, "bonded": "N to 2 Mo; N to 1 Mo"}}, "at_the_top": {"bonds_to_the_slab_Å": {"N5–Mo(s)": [2.26], "N10–Mo(s)": [2.14]}, "own_bonds_Å": {"C1–N5": 1.47, "N5–C6": 1.47, "N5–N10": 1.8}, "bader_charge_e": -0.25, "bader_charges_e": {"C1": 0.29, "N5": -0.78, "C6": 0.29, "N10": -0.85}, "work_function_eV": {"the_layer_alone": 3.86, "with_it": 3.1}, "wavenumbers_cm-1": "551i 51 97 109 189 206 264 274 315 334 442 479 490 843 862 908 987 1054 1104 1136 1173 1356 1374 1398 1404 1417 1424 1438 2858 2863 2925 2937 2976 2979 3284 3393", "to_the_nearest_spectators_Å": ["H2–H(l) 2.25", "H3–H(l) 2.52"], "structure_Å": "C1 0.00 0.00 3.03; H2 0.31 0.91 2.50; H3 -1.09 0.04 3.16; H4 0.47 -0.05 4.03; N5 0.36 -1.17 2.22; C6 0.13 -2.40 2.98; H7 -0.95 -2.58 3.07; H8 0.58 -2.33 3.99; H9 0.57 -3.26 2.44; N10 2.15 -1.08 2.04; H11 2.39 -0.22 2.56; H12 2.46 -1.90 2.58; Mo(s) -0.14 -1.10 0.02; Mo(s) 2.66 -1.16 -0.03; H(l) -0.41 3.04 2.43; H(l) -3.15 1.45 2.77"}}, "doubts": ["The barrier to getting through the layer from the gas has no estimate here, and may be what limits this step."], "run_times": ["a search for a fragment's layers with the learned potential PET-MAD (114 atoms): 840 s on 16 vCPUs (AMD EPYC).", "anneals by molecular dynamics, and relaxations with a learned potential, and not DFT (84 atoms): 120 s on one shared H100.", "relaxations with a learned potential, and not DFT (84 atoms): 2 s on one shared H100.", "rev-vdW-DF2 relaxation of a slab in our DFT code, 5 runs (84 atoms): 75 to 110 s each on 16 vCPUs (AMD EPYC).", "rev-vdW-DF2 single point on a slab in our DFT code, with a search for lower electronic states, 3 runs (84 to 96 atoms): 36 to 588 s each on 16 vCPUs (AMD EPYC, Intel Xeon).", "a search for a fragment's poses with the learned potential PET-MAD (76 atoms): 251 s on 16 vCPUs (AMD EPYC).", "a search for a step's saddles with the learned potential PET-MAD, 2 runs (76 to 96 atoms): 866 to 2,264 s each on 16 vCPUs (AMD EPYC, Intel Xeon).", "a search for a fragment's poses among spectators with the learned potential PET-MAD (96 atoms): 305 s on 16 vCPUs (AMD EPYC).", "rev-vdW-DF2 search for a saddle and its ends in our DFT code, with the learned potential PET-MAD choosing the steps (96 atoms): 910 s on 16 vCPUs (AMD EPYC).", "r²SCAN+rVV10 single point on a slab in our DFT code, with a search for lower electronic states, 2 runs (84 to 96 atoms): 217 to 375 s each on 16 vCPUs (AMD EPYC, Intel Xeon).", "optB88-vdW single point on a slab in our DFT code, with a search for lower electronic states, 2 runs (84 to 96 atoms): 94 to 165 s each on 16 vCPUs (AMD EPYC, Intel Xeon).", "RPBE single point on a slab in our DFT code, with a search for lower electronic states, 2 runs (84 to 96 atoms): 43 to 46 s each on 16 vCPUs (AMD EPYC).", "rev-vdW-DF2 force constants of an adsorbate by finite differences in our DFT code, 2 runs (96 atoms): 1,111 to 1,157 s each on 16 vCPUs (Intel Xeon)."]}